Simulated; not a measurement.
{"formula": "Ru2CrGe", "space_group": "Fm-3m", "property": "vacancy", "of": {"defect": "Ru vacancy", "charge": 0}, "method": {"name": "r²SCAN supercell, relaxed in a fixed cell", "program": "dft", "known_error": "In 25 pure metals the vacancy's energy was 0.3 eV from the measured one on average and up to 1.1 eV off, and five vacancies other than O's in compounds with a gap were 0.2 to 1.1 eV too low; no alloy or metallic compound was checked, and of magnetic compounds only two oxides, whose O vacancies were 0.3 and 0.9 eV too high."}, "notes": ["Only the neutral defect was calculated, though in a crystal with a gap a charged one may cost less.", "The remaining notes are on the crystal's structure and ground state.", "r²SCAN can choose the wrong magnetic order, or give one to a crystal that really has none."], "caution": "The crystal's structure or ground state is in some doubt; see the notes after the results.", "structure": {"cell": {"a": 5.964}, "sites": [["Ru", "8c", 0.25, 0.25, 0.25], ["Cr", "4a", 0, 0, 0], ["Ge", "4b", 0.5, 0.5, 0.5]], "relaxed_in": "r²SCAN", "starting_structure": "a calculated one from the Materials Project"}, "values": {"formation_energy_with_its_atom_put_in_its_element_eV": null, "element_as": null, "change_of_net_moment_muB": null}, "ground_state": {"method": "r²SCAN", "program": "dft", "energy_above_hull_meV_per_atom": 0, "magnetic_order": "antiferromagnetic"}, "notes_on_the_results": {"notes": ["Its energy isn't settled. The electrons or holes that it frees crowd the bands of so small a supercell, which can make its energy far too high. In a supercell of 80 atoms that repeats every 11.2 Å, the calculation gave 1.05 eV for the vacancy, against hcp Ru (space group P6_3/mmc). That is after 0.87 eV was taken off, by an estimate, for electrons or holes that crowd the bands. A lone vacancy's energy in this crystal may be very different, so nothing here counts as a value. A learned potential (PET-OMat) gave DFT its first guess.", "The remaining notes are on the crystal's structure and ground state.", "Calculated moments can open a gap as narrow as this crystal's in one that is really a metal, as r²SCAN's do in TaSe₂, though a real gap may also be wider."]}, "run_times": {"this_property": ["The learned potential PET-OMat, relaxations of a supercell with a vacancy (79 atoms, 1 defect position): 30 s on 16 vCPUs (AMD EPYC).", "r²SCAN relaxation in a fixed cell, 2 runs (2×2×2 k-mesh, spin-polarised, 4 steps): 2.4 min (80 atoms) and 2.5 min (79 atoms) on 16 vCPUs (Intel Xeon).", "r²SCAN single point, 3 runs (79 atoms, spin-polarised): from 77 s (2×2×2 k-mesh) to 5.4 min (45 k-points) on 16 vCPUs (Intel Xeon), summing to 8.2 min.", "r²SCAN single point, 2 runs (16 atoms, spin-polarised): 26 s (40 k-points) and 71 s (225 k-points) on 4 vCPUs (Intel Xeon).", "Together these used 3.7 vCPU-hours.", "Its runs, timed or not, include those on the perfect crystal, but not any shared ones behind its element's energy."]}}